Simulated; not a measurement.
{"formula": "RbTlSiS3", "space_group": "C2/m", "property": "effective masses", "method": {"name": "r²SCAN+rVV10 without spin–orbit coupling or phonons, as the bare bands' conductivity masses, averaged over each edge's carriers at 300 K", "program": "The DFT code and BoltzTraP2 26.3.1", "known_error": "In our tests against HSE06 with spin–orbit coupling, r²SCAN's mean masses were 8% off for the electrons of 12 semiconductors and 13% off for the holes of nine, which were mostly too light."}, "notes": ["A carrier's mass is the harmonic mean over directions.", "The distance to the next band is the least at one k-point, among the states within 0.1 eV of the edge.", "Spin–orbit coupling on its heavy atoms can change the masses markedly.", "Coordinates of k are in the reciprocal axes of the conventional cell.", "The remaining notes are on the crystal's structure and ground state.", "The gap in r²SCAN+rVV10 is typically 20 to 30% too narrow, by our tests."], "structure": {"cell": {"a": 12.857, "b": 6.721, "c": 9.374, "beta": 124.86}, "sites": [["Rb", "4i", 0.2045, 0, 0.8216], ["Tl", "4i", 0.3997, 0, 0.6097], ["Si", "4i", 0.1133, 0, 0.1813], ["S", "4g", 0, 0.2399, 0], ["S", "4i", 0.1101, 0, 0.4007], ["S", "4i", 0.2957, 0, 0.237]], "relaxed_in": "r²SCAN+rVV10", "starting_structure": "a calculated one, made by putting other elements into a structure from the Materials Project or the Crystallography Open Database and relaxing it with the learned potential PET-OMat"}, "values": {"electron_mass_mₑ": 1.1, "electron_masses_by_direction_mₑ": {"at 2° from [10−1]": 0.78, "along b": 0.94, "at 21° from the normal to the ab plane": 2.4}, "electron_density_of_states_mass_mₑ": 1.5, "effective_density_of_conduction_states_at_300_K_per_cm3": 4.7e+19, "conduction_bottom_at": "zone-boundary point k = (0, 0, 0.5)", "distance_to_the_next_conduction_band_eV": 0.98, "hole_mass_mₑ": 1.1, "hole_masses_by_direction_mₑ": {"along b": 0.54, "at 17° from c": 2.1, "at 17° from the normal to the bc plane": 2.8}, "hole_density_of_states_mass_mₑ": 2.2, "effective_density_of_valence_states_at_300_K_per_cm3": 8.3e+19, "valence_top_at": "zone-boundary point k = (0.5, 0.5, 0)", "distance_to_the_next_valence_band_eV": 0.19}, "ground_state": {"method": "r²SCAN+rVV10", "program": "dft", "energy_above_hull_meV_per_atom": 0, "magnetic_order": "none"}, "run_times": {"this_property": ["r²SCAN+rVV10 single point with band energies, 4 runs (12 atoms, 36 k-points): from 7 s (bands at 55 k-points) to 14 s (bands at 320 k-points) on 16 vCPUs (AMD EPYC), summing to 41 s.", "r²SCAN+rVV10 single point with band energies (12 atoms, 36 k-points, bands at 262 k-points): 3 s on one H100 GPU.", "r²SCAN+rVV10 single point with band energies (12 atoms, 36 k-points, bands at 1 k-point): 5 s on 4 vCPUs (AMD EPYC 9R45).", "BoltzTraP2, band interpolation and Boltzmann transport (12 atoms, 3 bands, 572 irreducible k-points): 7 s on 4 vCPUs (AMD EPYC).", "Together these used 12 vCPU-minutes and 3 s of an H100."]}}